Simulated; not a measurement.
{"layers_of": "N", "formula": "N", "series": "Only the coverage changes.", "face": "NiSi(111)", "about": "Part of a network of reactions for the thermal atomic layer deposition of NiSi on itself. The slab was cut from the crystal at rev-vdW-DF2's lattice (a = 5.156, b = 3.364, c = 5.600 Å), and is 8.2 Å thick, with its lowest 57% of atoms held and Ni and Si outermost. In rev-vdW-DF2 it had the lowest surface energy, by only 1 to 3%, of 39 endings of 9 low-index faces that aren't polar, each in its smallest cell, at chemical potentials midway between those of the film's equilibria with its two neighbouring solids. In rev-vdW-DF2's tests of this slab with Cl, CO and an adatom, a finer k-mesh than the energies' moved an energy of adsorption by up to 0.01 eV (0.8%), a wider cell (where the site was the same) by 0.009 eV (0.7%), and more held layers by 0.03 eV (2.3%), where the percentages are of those energies' mean size.", "method": "Plane-wave PAW DFT in our DFT code. rev-vdW-DF2 made the structures and vibrations, from starts that learned potentials proposed, and r²SCAN+rVV10, optB88-vdW and RPBE are single points on those structures. optB88-vdW is close kin to rev-vdW-DF2, so their agreement shows little. RPBE has no dispersion, so it binds large fragments too weakly, to the slab and to each other. A star marks what is adsorbed. Energies are electronic, with no zero-point energy unless they say so. PET-MAD ran with D3 dispersion. The slab is Ni42Si48, with its lowest 51 atoms held, in a cell of 1.16 nm² by 22.5 Å, with a dipole correction. Its k-mesh is 2×2 shifted for structures and 3×3 shifted for energies, which are extrapolated from a Gaussian smearing of 0.2 eV. Each energy had a search for lower electronic states. rev-vdW-DF2's also tested for a magnet, and the other methods have spin only where it found one. Each layer is the lowest that was found with every copy whole and touching the slab, and with no atom of the slab over about 1.8 Å from its site. It has to repeat with the cell, so an order that doesn't fit is missed. Copies may not come within bonding distance, of about 1.25 single bonds, except by metal, Si or B atoms, or as bare P. Nothing here tests a layer against breaking up, or against a compound of the film.", "known_errors": ["Against 9 binding energies of H, O and small molecules on Ru, Rh and Ir, derived from measurements, the mean absolute error was 0.33 eV (29% of the mean size) in rev-vdW-DF2, 0.49 (43%) in r²SCAN+rVV10, 0.33 (29%) in optB88-vdW and 0.29 (25%) in RPBE. In rev-vdW-DF2, all of them were too strong. RPBE's error is mostly that of NH₃ and two alkanes, which it binds too weakly or not at all. In rev-vdW-DF2, 7 differences between them of over 0.2 eV (0.61 on average) were 25% off, and 100% had the right sign. So rev-vdW-DF2 missed our pass mark (0.2 eV and 25%, with differences under 50% off and 85% right in sign). Trends between faces are barely tested. No measured case had a halogen, a precursor or a large ligand, or was on Mo or a compound.", "Against the 7 densest layers seen in vacuum on Ru and Rh, the mean absolute error was 0.10 of a layer (17% of the mean size) in rev-vdW-DF2, 0.14 (23%) in r²SCAN+rVV10, 0.10 (17%) in optB88-vdW and 0.08 (14%) in RPBE. Ours end where one more molecule binds by under 30 kT, partly at assumed temperatures, and Cl's and Br's were 56% and 31% too dense in rev-vdW-DF2, though slow sticking may limit the measured ones. Against 2 measured falls of binding with coverage on Ru, the mean absolute error was 0.18 eV (41% of the mean size) in rev-vdW-DF2, 0.15 (34%) in r²SCAN+rVV10, 0.18 (40%) in optB88-vdW and 0.07 (16%) in RPBE. So rev-vdW-DF2 met our pass mark (20% in the layers, and 0.2 eV and 50% in the falls). No measured case was of a large ligand, or on Mo or a compound.", "For 42 random fragments and faces, a search twice as long from another seed differed by 0.010 eV a copy on average over 216 counts (4% of their mean change with coverage), and 0.24 at worst, where no atom of the slab had moved by over 0.8 Å. Where one had, it was 0.037 eV a copy on average over 69 counts (11% of their mean change with coverage), and 0.23 at worst.", "In 54 random cases with no spin in the narrower cells, VASP's r²SCAN+rVV10 gave the changes in a copy's mean energy with coverage within 0.011 eV of this program's on average (2.4% of their mean size), and 0.05 eV at worst."], "search": "At each count the learned potential PET-MAD began 64 to 112 relaxations, of ordered and random arrangements and of changes to the lowest. Another learned potential also ranked the lowest, with short anneals. DFT relaxed up to 4 of each count, and a lower one may exist.", "reaction": "½ N2(g) → N*", "how_to_read": "A further copy's energy is the mean for those added since the row before. Structures have z from the clean slab's highest atom. Only the last listed copy vibrates, with everything else still, and it needn't be a typical one.", "clean_face_in_rev-vdW-DF2": {"sides_Å": [[12.21, 0.0], [-3.64, 9.48]], "repeats_of_its_smallest_cell": 3, "work_function_eV": 4.92, "highest_atoms_Å": "Ni -0.80 9.46 -1.69; Ni 4.48 6.30 -1.69; Ni 9.76 3.14 -1.69; Ni 3.29 2.61 -1.37; Ni 4.93 8.94 -1.37; Ni -2.00 5.78 -1.37; Si 1.27 3.45 -0.60; Si 6.56 0.29 -0.60; Si 8.20 6.61 -0.60; Ni 5.72 2.53 -0.51; Ni 7.36 8.85 -0.51; Ni 0.44 5.69 -0.52; Si 0.93 0.04 -0.30; Si 2.57 6.36 -0.30; Si 7.86 3.20 -0.30; Si 4.21 4.40 -0.20; Si 9.50 1.24 -0.20; Si -1.07 7.57 -0.20; Ni 1.14 8.19 -0.25; Ni 6.43 5.03 -0.25; Ni -0.50 1.86 -0.25; Si 4.20 0.91 0.00; Si 5.84 7.23 0.00; Si -1.08 4.07 0.00"}, "layers": [{"copies": 1, "per_nm²": 0.9, "each_further_copy_eV": {"rev-vdW-DF2": -0.71, "r²SCAN+rVV10": -0.84, "optB88-vdW": -0.74, "RPBE": -0.29, "range": "0.55 eV, 85% of their mean size (0.13 eV without RPBE)", "signs": "agree"}, "in_rev-vdW-DF2": {"copies_by_their_bonds": {"N to 3 Si": 1}, "bonds_to_the_slab_Å": {"N–Si": "1.78 to 1.85"}, "mean_bader_charge_e": -2.14, "work_function_eV": 4.99, "largest_move_of_a_slab_atom_Å": 0.36, "the_last_copy's_wavenumbers_cm-1": "446 505 585", "structure_Å": "N 2.70 4.73 0.50"}}, {"copies": 4, "per_nm²": 3.5, "each_further_copy_eV": {"rev-vdW-DF2": -0.68, "r²SCAN+rVV10": -0.83, "optB88-vdW": -0.73, "RPBE": -0.24, "range": "0.59 eV, 95% of their mean size (0.15 eV without RPBE)", "signs": "agree"}, "mean_of_all_copies_eV": {"rev-vdW-DF2": -0.69, "r²SCAN+rVV10": -0.83, "optB88-vdW": -0.73, "RPBE": -0.25}, "in_rev-vdW-DF2": {"copies_by_their_bonds": {"N to 1 Ni and 3 Si": 2, "N to 1 Ni and 2 Si": 1, "N to 3 Si": 1}, "bonds_to_the_slab_Å": {"N–Ni": "2.08 to 2.13", "N–Si": "1.72 to 1.87"}, "to_the_nearest_other_copy_Å": "2.89 to 3.07", "mean_bader_charge_e": -2.07, "work_function_eV": 4.94, "largest_move_of_a_slab_atom_Å": 0.63, "the_last_copy_is_bonded": "N to 3 Si", "the_last_copy's_wavenumbers_cm-1": "496 523 613", "structure_Å": "N 9.41 2.86 0.26; N 0.00 3.54 0.50; N -2.34 5.81 0.48; N 2.78 4.82 0.60"}}, {"copies": 6, "per_nm²": 5.2, "mean_of_all_copies_eV": {"rev-vdW-DF2": -0.68, "r²SCAN+rVV10": -0.86, "optB88-vdW": -0.71, "RPBE": -0.24}, "in_rev-vdW-DF2": {"copies_by_their_bonds": {"N to 3 Si": 4, "N to 1 Ni and 2 Si": 2}, "bonds_to_the_slab_Å": {"N–Ni": "1.95 to 1.98", "N–Si": "1.68 to 1.91"}, "to_the_nearest_other_copy_Å": "2.84 to 4.92", "mean_bader_charge_e": -2.1, "work_function_eV": 5.05, "largest_move_of_a_slab_atom_Å": 1.12, "the_last_copy_is_bonded": "N to 1 Ni and 2 Si", "the_last_copy's_wavenumbers_cm-1": "377 456 889", "structure_Å": "N 2.67 4.55 0.53; N 9.34 4.85 0.44; N 8.14 1.99 0.63; N -2.40 7.87 0.62; N 5.65 0.12 0.62; N 7.12 6.62 0.69"}}, {"copies": 10, "per_nm²": 8.6, "mean_of_all_copies_eV": {"rev-vdW-DF2": -0.62, "r²SCAN+rVV10": -0.78, "optB88-vdW": -0.68, "RPBE": -0.17}, "in_rev-vdW-DF2": {"copies_by_their_bonds": {"N to 1 Ni and 2 Si": 4, "N to 3 Si": 3, "N to 2 Ni and 2 Si": 2, "N to 1 Ni and 3 Si": 1}, "bonds_to_the_slab_Å": {"N–Ni": "1.92 to 2.19", "N–Si": "1.66 to 1.90"}, "to_the_nearest_other_copy_Å": "2.71 to 2.95", "mean_bader_charge_e": -2.06, "work_function_eV": 5.05, "largest_move_of_a_slab_atom_Å": 1.3, "the_last_copy_is_bonded": "N to 1 Ni and 2 Si", "the_last_copy's_wavenumbers_cm-1": "342 597 979", "structure_Å": "N 9.73 4.37 -0.09; N 5.73 9.02 0.45; N 2.29 1.93 0.25; N 0.40 9.30 0.94; N 8.22 1.98 0.69; N 2.79 4.91 0.45; N -0.50 6.50 1.04; N -2.45 8.59 0.53; N 7.44 6.61 0.41; N 0.15 3.74 0.54"}}, {"copies": 12, "per_nm²": 10.4, "mean_of_all_copies_eV": {"rev-vdW-DF2": -0.67, "r²SCAN+rVV10": -0.84, "optB88-vdW": -0.72, "RPBE": -0.22}, "in_rev-vdW-DF2": {"copies_by_their_bonds": {"N to 1 Ni and 2 Si": 5, "N to 3 Si": 3, "N to 1 Ni and 3 Si": 2, "N to 2 Ni and 2 Si": 2}, "bonds_to_the_slab_Å": {"N–Ni": "1.92 to 2.25", "N–Si": "1.69 to 1.90"}, "to_the_nearest_other_copy_Å": "2.72 to 2.98", "mean_bader_charge_e": -2.05, "work_function_eV": 5.1, "largest_move_of_a_slab_atom_Å": 1.65, "the_last_copy_is_bonded": "N to 1 Ni and 2 Si", "the_last_copy's_wavenumbers_cm-1": "327 587 885", "structure_Å": "N 7.82 2.34 0.37; N 5.01 6.22 0.76; N -2.34 8.42 0.58; N 2.42 4.91 0.48; N 0.03 3.63 0.27; N 3.90 0.05 1.32; N 2.17 1.90 0.13; N 9.70 4.63 0.02; N 4.64 3.14 0.82; N -0.02 6.51 0.88; N 5.39 9.10 0.34; N 2.65 7.84 0.65"}}, {"copies": 14, "per_nm²": 12.1, "mean_of_all_copies_eV": {"rev-vdW-DF2": -0.53, "r²SCAN+rVV10": -0.72, "optB88-vdW": -0.59, "RPBE": -0.08}, "in_rev-vdW-DF2": {"copies_by_their_bonds": {"N to 1 Ni and 2 Si": 5, "N to 3 Si": 5, "N to 2 Ni and 2 Si": 2, "N to 2 Ni and 1 Si": 1, "N to 1 Ni and 3 Si": 1}, "bonds_to_the_slab_Å": {"N–Ni": "1.87 to 2.22", "N–Si": "1.66 to 1.83"}, "to_the_nearest_other_copy_Å": "2.47 to 2.95", "mean_bader_charge_e": -2.07, "work_function_eV": 5.22, "largest_move_of_a_slab_atom_Å": 1.82, "the_last_copy_is_bonded": "N to 3 Si", "the_last_copy's_wavenumbers_cm-1": "322 642 933", "structure_Å": "N 5.31 1.42 1.11; N 6.26 8.82 0.08; N 2.83 8.26 1.20; N 4.95 6.35 1.09; N 9.77 4.82 0.03; N -0.26 1.13 1.43; N 0.23 3.82 0.31; N -0.94 9.47 1.39; N 2.47 2.31 0.60; N 9.31 7.73 0.55; N 2.87 5.04 0.84; N -0.19 6.64 0.85; N 7.99 1.43 0.63; N 7.23 6.14 -0.52"}}, {"copies": 15, "per_nm²": 13.0, "mean_of_all_copies_eV": {"rev-vdW-DF2": -0.47, "r²SCAN+rVV10": -0.64, "optB88-vdW": -0.53, "RPBE": -0.01}, "in_rev-vdW-DF2": {"copies_by_their_bonds": {"N to 1 Ni and 2 Si": 6, "N to 2 Ni and 2 Si": 4, "N to 3 Si": 3, "N to 2 Si": 1, "N to 1 Ni and 3 Si": 1}, "bonds_to_the_slab_Å": {"N–Ni": "1.89 to 2.17", "N–Si": "1.65 to 1.85"}, "to_the_nearest_other_copy_Å": "2.63 to 2.92", "copies_under_a_slab_atom": 2, "mean_bader_charge_e": -2.04, "work_function_eV": 5.28, "largest_move_of_a_slab_atom_Å": 1.44, "the_last_copy_is_bonded": "N to 2 Ni and 2 Si", "the_last_copy's_wavenumbers_cm-1": "351 404 985", "structure_Å": "N 4.59 5.73 1.03; N 2.79 8.07 0.49; N -2.88 8.08 0.47; N 9.59 3.28 0.49; N 5.04 0.80 0.70; N 1.90 5.48 0.19; N 2.07 0.78 1.43; N 0.18 3.35 0.41; N 6.37 3.28 1.09; N -1.17 5.99 0.29; N 3.36 3.11 0.63; N 7.39 5.90 0.33; N 8.13 1.06 1.11; N 11.22 0.69 1.70; N 5.89 8.31 0.23"}}, {"copies": 18, "per_nm²": 15.5, "mean_of_all_copies_eV": {"rev-vdW-DF2": -0.43, "r²SCAN+rVV10": -0.6, "optB88-vdW": -0.5, "RPBE": 0.03}, "in_rev-vdW-DF2": {"copies_by_their_bonds": {"N to 1 Ni and 3 Si": 6, "N to 2 Ni and 2 Si": 5, "N to 3 Si": 3, "N to 1 Ni and 2 Si": 3, "N to 2 Si": 1}, "bonds_to_the_slab_Å": {"N–Ni": "1.86 to 2.26", "N–Si": "1.66 to 1.99"}, "to_the_nearest_other_copy_Å": "2.47 to 2.82", "copies_under_a_slab_atom": 12, "mean_bader_charge_e": -2.0, "work_function_eV": 5.24, "largest_move_of_a_slab_atom_Å": 1.55, "the_last_copy_is_bonded": "N to 2 Ni and 2 Si", "the_last_copy's_wavenumbers_cm-1": "478 538 767", "structure_Å": "N 2.42 5.23 0.33; N 5.13 1.19 0.30; N 4.43 6.50 1.20; N -1.08 6.39 1.82; N -0.91 9.72 1.24; N -0.21 4.09 0.27; N -2.78 8.31 0.33; N 7.77 2.03 0.37; N 9.09 5.43 0.12; N 6.77 7.37 0.29; N 2.15 2.32 0.04; N 5.91 9.54 1.72; N 4.19 3.27 1.73; N 9.76 3.32 1.21; N -0.12 1.11 -0.82; N 6.80 4.28 -0.81; N 3.81 8.64 0.11; N 1.58 7.72 -0.77"}}], "denser_layers": "With 20 copies DFT's relaxations left no such layer: one of the slab's atoms left its site (4 starts). So the last row is where the search ended, and a real layer may saturate before or after it.", "unevenness": "In rev-vdW-DF2 these counts lie above patches of a thinner and a denser layer: 10 (0.56 eV a cell), 14 (0.61 eV a cell), 15 (0.96 eV a cell). Either the copies gather into islands, or the denser layer rebuilds the face, or the cell or the search missed a lower arrangement.", "lower_structures": ["In rev-vdW-DF2, with 15 in the cell, a start in which one of the slab's atoms left its site ended 0.27 eV a cell lower, so that layer is at best metastable."], "whether_the_methods_agree_on_further_copies": {"margin_eV": 0.05, "on_each_member's_sign": {"agree": 2, "disagree": 0}, "on_each_pair's_order": {"agree": 0, "disagree": 0, "too_close_to_tell": 1}}, "doubts": ["Some of these results are doubtful; see the notes after them."], "notes_on_the_results": {"doubts": ["With 6, 10, 12, 14, 15, 18 in the cell, atoms of the slab move by up to 1.8 Å, which the listed structures don't show. So those energies include a lifting of atoms or a rebuilding of the face, which wasn't searched for itself. They can lie several eV a cell above the lowest, so no further copy's energy is listed between such a row and the next."]}, "run_times": ["a search for a fragment's layers with the learned potential PET-MAD (114 atoms): 6,386 s on 16 vCPUs (AMD EPYC).", "anneals by molecular dynamics, and relaxations with a learned potential, and not DFT, 10 runs (91 to 111 atoms): 95 to 143 s each on one shared H100.", "relaxations with a learned potential, and not DFT, 10 runs (91 to 111 atoms): 1 to 3 s each on one shared H100.", "rev-vdW-DF2 relaxation of a slab in our DFT code, 36 runs (90 to 111 atoms): 40 to 605 s each on 16 vCPUs (AMD EPYC, Intel Xeon).", "rev-vdW-DF2 single point on a slab in our DFT code, with a search for lower electronic states, 10 runs (90 to 108 atoms): 17 to 582 s each on 16 vCPUs (AMD EPYC).", "r²SCAN+rVV10 single point on a slab in our DFT code, with a search for lower electronic states, 9 runs (90 to 108 atoms): 106 to 235 s each on 16 vCPUs (AMD EPYC).", "optB88-vdW single point on a slab in our DFT code, with a search for lower electronic states, 9 runs (90 to 108 atoms): 37 to 76 s each on 16 vCPUs (AMD EPYC).", "RPBE single point on a slab in our DFT code, with a search for lower electronic states, 9 runs (90 to 108 atoms): 27 to 72 s each on 16 vCPUs (AMD EPYC, Intel Xeon).", "rev-vdW-DF2 force constants of an adsorbate by finite differences in our DFT code, 8 runs (91 to 108 atoms): 112 to 155 s each on 16 vCPUs (AMD EPYC)."]}